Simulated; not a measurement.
{"formula": "CaAg2PdF6", "space_group": "C2/m", "property": "electric field gradients and quadrupole couplings", "method": {"name": "r²SCAN", "program": "dft", "known_error": "In our tests on 74 crystals, 83 quadrupole couplings of various elements lay typically 10% from the measured ones, and within 25% four times in five, though small ones can be far off."}, "notes": ["The gradients are for atoms at rest. Vzz is the tensor's principal value of largest size. A coupling is the size of eQVzz/h, for the isotope's tabulated quadrupole moment Q (Stone, IAEA, INDC(NDS)-0833, 2021). A site's number counts its element's sites in the structure's order.", "The remaining notes are on the crystal's structure and ground state.", "r²SCAN puts Cu's and Ag's filled d levels too high, so such a compound's gap is typically 1 to 2 eV too narrow, and can close."], "caution": "Some of these results are doubtful; see the notes after them.", "values": {"sites": {"Ag": {"Vzz_1e21_V_per_m2": -8.71, "asymmetry": 0.1}, "Ca": {"Vzz_1e21_V_per_m2": 4.16, "asymmetry": 0.89, "Vzz_axis": "at 73° to its shortest bond (to F)", "isotope": "43Ca", "quadrupole_coupling_size_MHz": 4.11, "highest_NQR_line_MHz": 0.806}, "Pd": {"Vzz_1e21_V_per_m2": null}, "F1": {"Vzz_1e21_V_per_m2": 4.93, "asymmetry": 0.31}, "F2": {"Vzz_1e21_V_per_m2": 13.5, "asymmetry": 0.17}}}, "structure": {"cell": {"a": 11.314, "b": 6.111, "c": 4.307, "beta": 101.25}, "sites": [["Ag", "4i", 0.2783, 0, 0.7938], ["Ca", "2a", 0, 0, 0], ["Pd", "2d", 0, 0.5, 0.5], ["F", "4i", 0.1857, 0, 0.2806], ["F", "8j", 0.088, 0.2749, 0.7771]], "relaxed_in": "r²SCAN", "starting_structure": "a calculated one from the Alexandria database"}, "ground_state": {"method": "r²SCAN", "program": "dft", "energy_above_hull_meV_per_atom": 72, "magnetic_order": "none"}, "notes_on_the_results": {"notes": ["In 10²¹ V/m², Vzz comes out as −23.0 (asymmetry 0.00) at Pd. That isn't given as a value, since it's what is left of large parts that cancel, on which our codes have disagreed.", "Where the asymmetry is near 1, Vzz's sign and axis say little."]}, "run_times": {"this_property": ["r²SCAN single point with electric field gradients (10 atoms, 270 k-points): 16 s on 4 vCPUs (AMD EPYC)."]}}